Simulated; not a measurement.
{"formula": "Ag4O2N2S", "space_group": "Pna2_1", "property": "orbital make-up of the electronic states", "method": {"name": "r²SCAN, with Löwdin's projections of the states", "program": "our DFT code", "known_error": "In our tests on 61 crystals, our DFT code and VASP agreed within 0.05 eV on a centre and 1 point on a share nine times in ten, but another choice of orbitals often changes a share by 10 to 60% of itself, and typically moves a centre by 0.1 eV, or by 0.3 for an early metal's d and 0.7 for a metal's p."}, "notes": ["Our DFT code projects the states on free atoms' orbitals, made orthogonal by Löwdin's method, and our own script averages over energy, so counts and shares are approximate.", "A shell's centre is the mean energy of the middle 80% of its filled states, over all its element's atoms, and its marks are the means around their 10% and 90% points. Its count includes its share of the bonds, so a formally empty shell has one too.", "What a shell has below the lowest energy that is counted, as in the 2s bands of N, O and F, is left out, so its count can be short.", "Energies are from the valence-band top, and states are counted down to −12 eV. A shell may have gaps between its marks, so its centre is a mean and needn't be a level. Weight in a distant band can pull a mark far out, and the centre too.", "The shares of the highest filled and the lowest empty state are means over any states that are degenerate with them. Those within 0.3 eV can differ, since a flatter band nearby can outweigh that state.", "The remaining notes are on the crystal's structure and ground state.", "r²SCAN puts Cu's and Ag's filled d levels too high, so such a compound's gap is typically 0.6 to 1.1 eV too narrow, and can close."], "caution": "Some of these results are doubtful; see the notes after them.", "structure": {"cell": {"a": 10.325, "b": 5.86, "c": 8.95}, "sites": [["Ag", "4a", 0.0539, 0.2044, 0], ["Ag", "4a", 0.1028, 0.5928, 0.2146], ["Ag", "4a", 0.1382, 0.9277, 0.7358], ["Ag", "4a", 0.1912, 0.5251, 0.5566], ["O", "4a", 0.0828, 0.2554, 0.4511], ["O", "4a", 0.2361, 0.4965, 0.8987], ["N", "4a", 0.0391, 0.9116, 0.2974], ["N", "4a", 0.1822, 0.2481, 0.1917], ["S", "4a", 0.1443, 0.0965, 0.3393]], "relaxed_in": "r²SCAN", "starting_structure": "a measured one from the Crystallography Open Database"}, "values": {"filled_shells": {"Ag 4d": {"electrons_per_atom": 9.8, "centre_eV": -3.67, "lower_mark_eV": -5.2, "upper_mark_eV": -2.4}, "O 2p": {"electrons_per_atom": 4.9, "centre_eV": -4.85, "lower_mark_eV": -8.6, "upper_mark_eV": -2.0}, "N 2p": {"electrons_per_atom": 4.3, "centre_eV": -4.49, "lower_mark_eV": -8.3, "upper_mark_eV": -0.9}, "S 3p": {"electrons_per_atom": 1.3, "centre_eV": -7.77, "lower_mark_eV": -8.6, "upper_mark_eV": -3.9}}, "shares_within_0.3_eV_of_the_valence_band_top_percent": {"N 2p": 40, "Ag 4d": 37, "O 2p": 7, "S 3p": 1, "the rest": 16}, "shares_within_0.3_eV_of_the_conduction_band_bottom_percent": {"Ag 4d": 23, "N 2p": 6, "O 2p": 3, "the rest": 68}, "shares_of_the_highest_filled_state_percent": {"N 2p": 40, "Ag 4d": 37, "O 2p": 6, "S 3p": 1, "the rest": 16}, "shares_of_the_lowest_empty_state_percent": {"Ag 4d": 25, "N 2p": 3, "O 2p": 2, "the rest": 70}}, "ground_state": {"method": "r²SCAN", "program": "our DFT code", "energy_above_hull_meV_per_atom": 397, "magnetic_order": "none"}, "notes_on_the_results": {"notes": ["The rest of the states lies in shells that aren't named, such as most elements' outer s, or in no orbital, as between the atoms. At the conduction-band bottom it is so large that the named shells are a poor description. Most metals' empty p shells aren't projected on, so their neighbours' counts and shares take in part of that weight."]}, "run_times": {"this_property": ["Our DFT code, r²SCAN single point with density of states (36 atoms, 45 k-points, 420-point k-mesh for the density of states): 3.4 min on 16 vCPUs (AMD EPYC)."]}}